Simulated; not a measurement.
{"formula": "Sr2Sb2O2Se3", "space_group": "C2/m", "property": "point defect", "of": {"defect": "N on O's site"}, "method": {"name": "HSE06 supercell at one k-point, with the atoms held where r²SCAN left them after a search in PBEsol, and corrected for its size", "program": "VASP 6.6.1, with our DFT code for the band gap and the permittivities, and pydefect 0.10.1 for the correction"}, "notes": ["Charges from +1 to −1 were calculated, in a supercell of 54 atoms whose images lie 10.1 Å apart. There, at one mean-value k-point, away from Γ, VASP relaxed ten defect structures with PBEsol, and then, with r²SCAN, the best at each charge that the defect held. A relaxation stops, often at its first step in the second functional, once it is predicted to gain under 4 meV more in the first or 8 meV in the second, and that gain is counted. One that runs out of steps may have up to 50 meV left. The size correction (after Kumagai and Oba) uses a static permittivity taken as 9 to over 200 by axis. In our DFT code's perturbation theory with r²SCAN a polar vibration is imaginary, at 20i cm⁻¹, so the crystal has no static permittivity of its own, and that vibration is taken as real and very soft.", "Only the nearest neighbours are listed, so longer bonds may be left out.", "A shallow level's depth isn't the hybrid's own, since the model takes its mass and permittivity from the study in r²SCAN.", "The remaining notes are on the crystal's structure and ground state.", "A measured crystal that otherwise matches it is reported with a distortion to a lower symmetry, which the calculated one lacks."], "caution": "Some of these results are doubtful; see the notes after them.", "values": {"host_band_gap_eV": 1.16, "stable_charges": [0, -1], "transition_levels": [{"charges": "0/-1", "above_valence_band_eV": 0.0, "below_conduction_band_eV": 1.16, "kind": "shallow acceptor"}]}, "structure": {"cell": {"a": 13.394, "b": 4.036, "c": 9.561, "beta": 123.43}, "sites": [["Sr", "4i", 0.1021, 0, 0.3938], ["Sb", "4i", 0.3082, 0, 0.8553], ["O", "4i", 0.3137, 0, 0.6547], ["Se", "2a", 0, 0, 0], ["Se", "4i", 0.3686, 0, 0.2966]], "relaxed_in": "r²SCAN", "starting_structure": "a calculated one from the Alexandria database"}, "ground_state": {"method": "r²SCAN", "program": "our DFT code", "energy_above_hull_meV_per_atom": 0, "magnetic_order": "none"}, "notes_on_the_results": {"notes": ["By its imaginary polar vibration the perfect crystal would distort at 0 K, and these numbers are for the undistorted form.", "VASP then ran HSE06 on two of the defect's structures and on the perfect cell, with the atoms held. Those are the states that were stable in r²SCAN or might become so, and the hybrid hasn't tested any other charge. The valence-band top is the perfect cell's highest level, moved by r²SCAN's step from its k-point to the true top, and the gap of 1.2 eV is HSE06's by our DFT code. These values leave out spin–orbit coupling, which narrows the ground state's gap by 0.06 eV.", "As the Fermi level rises through the gap, the defect's charge goes from 0 to −1. (0/−1) is shallow: no deeper state of its hole was found, and a hydrogen-like model with a calculated band mass of 0.37 free-electron masses binds it by under 0.01 eV. No positive state was found to be stable in the gap.", "Counting from the valence-band top, the study from r²SCAN's energies, in the same gap, has (0/−1) shallow, under 0.01 eV from the valence-band top by a hydrogen-like model.", "At a charge of −1, it has 1 Sb at 1.91 Å and 3 Sr at 2.45 to 2.50 Å, where O had 1 Sb at 1.96 Å and 3 Sr at 2.48 to 2.54 Å.", "In HSE06 some of the charge is in a band at a charge of 0, so that state is left out.", "These further numbers aren't settled. A state at a charge of 0 isn't counted, since some of the charge is in a band. If it is counted, then by HSE06's own states, at 0 and −1, (0/−1) lies 0.14 eV inside the valence band. The energy of so spread a hole depends on the cell. At its one k-point, the perfect crystal's highest filled level lies 0.34 eV below the valence-band top, and the hole gains up to 0.10 eV by exchange with itself.", "The remaining notes are on the crystal's structure and ground state.", "Without spin–orbit coupling, a narrow gap in r²SCAN of a compound of Sb, Te, Hg or Tl can be too wide as well as too narrow."], "on_the_method": {"known_error": "Only two deep acceptors' levels were checked, which were 0.06 and 0.13 eV deeper than measured."}}, "run_times": {"this_property": ["Our DFT code, r²SCAN single point (9 atoms, 48 k-points): 8 s on 4 vCPUs (Intel Xeon).", "Our DFT code, HSE06 single point with band energies (9 atoms, 81 k-points, bands at 6 k-points): 87 s on 16 vCPUs (AMD EPYC).", "Our DFT code, r²SCAN single point with band energies (9 atoms, 108 k-points, bands at 4 k-points): 9 s on 4 vCPUs (AMD EPYC).", "Our DFT code, r²SCAN DFPT Γ-point phonons, permittivity and Born charges with their ground state (9 atoms, 108 k-points, 375-point k-mesh for the density and further k-points of its own for the field's response): 7.3 min on 16 vCPUs (Intel Xeon).", "Our DFT code, r²SCAN DFPT Γ-point phonons with their ground state (9 atoms, 432 k-points): 4.2 min on 16 vCPUs (Intel Xeon).", "pydefect, finite-size charge corrections, 11 runs: 3 to 5 s each on 4 vCPUs, summing to 43 s.", "Its runs, timed or not, include those on the perfect crystal, and the semilocal search for the defect's structures."]}}